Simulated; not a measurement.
{"series": "Interstitial Ni at the dislocations of Ge", "what_changes": "the dislocation", "about": "These values are gathered from the members' own records, and the series may have further members that aren't given here. A pair of members is compared in the methods that have both. The methods disagree on it if two put it in opposite orders, each by more than any stated margin, and it's otherwise too close to tell if one is within that margin. Signs are counted likewise. A percentage is null where the mean size is within the margin. Agreement between methods doesn't show that they're right.", "quantities": [{"quantity": "the binding energy at the best place found, with the Fermi level at mid-gap unless a note says otherwise, in eV (positive for attraction)", "methods_and_checks": ["Plane-wave PAW DFT, on periodic arrays of dislocations 1 to 4 nm apart. r²SCAN relaxed the structures, and the other methods are single points. This kind of calculation missed its small check against measurements. In Si, r²SCAN binds neutral O 44% and neutral B 90% more strongly than measured, and neutral Au 53% more weakly, though measurements average over sites. A weaker check of sites, mostly against images of nitride alloys, passed with 9 of 10: in eight cases in GaN, AlN and diamond (four from one experiment) r²SCAN puts the solute on the observed side of the core, as its size alone would, and in GaN it picks the dislocation that gathers more Al, but not the one that gathers more Mg. Binding energies in other hosts, and the charge levels, are unchecked."], "members": [{"member": "30° Shockley partial", "note": "Its record lists doubts.", "r²SCAN": 0.57, "HSE06": 0.53, "dielectric-dependent r²SCAN hybrid": 0.57}, {"member": "90° Shockley partial (double period)", "note": "Its record lists doubts.", "r²SCAN": 0.67, "HSE06": 0.6, "dielectric-dependent r²SCAN hybrid": 0.68}, {"member": "90° Shockley partial (single period)", "note": "Its record lists doubts.", "r²SCAN": 0.73, "HSE06": 0.65, "dielectric-dependent r²SCAN hybrid": 0.73}, {"member": "Lomer edge dislocation", "note": "Its Fermi level is 12% of the way up the gap. In r²SCAN the clean cell would itself take up charge at that Fermi level, so the neutral line isn't the true reference there. Its record lists other doubts.", "r²SCAN": 0.61, "HSE06": 0.54, "dielectric-dependent r²SCAN hybrid": 0.6}, {"member": "perfect screw dislocation (glide set)", "note": "Its Fermi level is 48% of the way up the gap. In r²SCAN the clean cell would itself take up charge at that Fermi level, so the neutral line isn't the true reference there. Its record lists other doubts.", "r²SCAN": 0.78, "HSE06": 0.66, "dielectric-dependent r²SCAN hybrid": 0.76}], "agreement": {"margin": 0.03, "all methods": {"on_each_member's_sign": {"agree": 5, "disagree": 0}, "on_each_pair's_order": {"agree": 8, "disagree": 0, "too_close_to_tell": 2}}, "HSE06 against r²SCAN": {"on_each_member's_sign": {"agree": 5, "disagree": 0}, "on_each_pair's_order": {"agree": 8, "disagree": 0, "too_close_to_tell": 2}, "mean_difference": -0.076, "mean_absolute_difference_as_percent_of_the_mean_size": 11.3, "mean_absolute_difference_in_changes_between_members_as_percent_of_their_mean_size": 31.5}, "dielectric-dependent r²SCAN hybrid against r²SCAN": {"on_each_member's_sign": {"agree": 5, "disagree": 0}, "on_each_pair's_order": {"agree": 8, "disagree": 0, "too_close_to_tell": 2}, "mean_difference": -0.004, "mean_absolute_difference_as_percent_of_the_mean_size": 1.2, "mean_absolute_difference_in_changes_between_members_as_percent_of_their_mean_size": 13.0}}}]}